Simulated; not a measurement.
{"formula": "Sr5Mg2Zn", "space_group": "Pbam", "property": "plasma frequency and Fermi velocity", "method": {"name": "r²SCAN", "program": "The DFT code and BoltzTraP2 26.3.1", "known_error": "In our tests on 28 metals, its plasma frequencies missed the measured ones by 13% in the median and were mostly too high, most of all in the magnets Fe and FeSn, at 1.7 and 2.6 times the measured."}, "notes": ["BoltzTraP2 interpolated the bands from 432 irreducible k-points. The sums over the Fermi surface are at 300 K, without spin–orbit coupling. The plasma frequency is Drude's, unscreened. All electrons are taken to have one mean free path λ, which isn't calculated. Correlations that make electrons heavier are left out.", "These are the figures of the magnetic order that is given, and can change much with that order."], "caution": "The crystal's structure or ground state is in some doubt; see the notes after the results.", "structure": {"cell": {"a": 7.555, "b": 14.415, "c": 5.819}, "sites": [["Sr", "2a", 0, 0, 0], ["Sr", "4g", 0.1176, 0.285, 0], ["Sr", "4h", 0.1678, 0.5966, 0.5], ["Mg", "4h", 0.1396, 0.8569, 0.5], ["Zn", "2c", 0, 0.5, 0]], "relaxed_in": "r²SCAN", "starting_structure": "a calculated one from the Alexandria database"}, "values": {"plasma_frequency_eV": 1.38, "rms_fermi_velocity_1e5_m_per_s": 2.13, "resistivity_times_mean_free_path_1e-16_ohm_m2": 62.2, "lowest_plasma_frequency_eV": 1.17, "highest_plasma_frequency_eV": 1.63, "resistivity_times_mean_free_path_along_best_axis_1e-16_ohm_m2": 49.9, "resistivity_times_mean_free_path_along_worst_axis_1e-16_ohm_m2": 72.2}, "ground_state": {"method": "r²SCAN", "program": "dft", "energy_above_hull_meV_per_atom": 57, "magnetic_order": "antiferromagnetic"}, "notes_on_the_results": {"notes": ["The plasma frequency is 1.63 eV along c, 1.32 along a and 1.17 along b, with a root mean square of 1.38. On their own k-mesh, these sums have 0.64 states per eV and atom at the Fermi level.", "The resistivity times λ is 49.9 × 10⁻¹⁶ Ω m² along c, 69.8 along a and 72.2 along b, with a harmonic mean of 62.2.", "The remaining notes are on the crystal's structure and ground state.", "Only some starts reach its moments, and DFT often gives such a metal moments that the real one lacks, so this one's may not be real."]}, "run_times": {"this_property": ["r²SCAN single point with band energies, 7 runs (16 atoms, 168 k-points, spin-polarised): from 2.0 min (bands at 32 k-points) to 5.9 min (bands at 320 k-points) on 16 vCPUs (AMD EPYC), summing to 25 min.", "BoltzTraP2, band interpolation and Boltzmann transport, 4 runs (16 atoms, 24 bands): from 5 s (32 irreducible k-points) to 6 s (432 irreducible k-points) on 4 vCPUs (AMD EPYC), summing to 23 s.", "Together these used 6.7 vCPU-hours."]}}